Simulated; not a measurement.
{"formula": "CoMnN2", "space_group": "I-42d", "property": "optical response and colour of a metal", "method": {"name": "r²SCAN", "program": "dft", "known_error": "In our tests on 21 metals, its reflectance near 633 nm missed the measured one by 4 percentage points in the median, but by 19 to 28 in copper, TiN and AuAl₂, and in an earlier test by 38 in VN."}, "notes": ["The spectrum is that of independent particles, without local fields or spin–orbit coupling. The free electrons' damping isn't calculated, but taken as 0.1 eV. The transitions between bands are smeared by 0.1 eV, and their lifetimes, which would smooth peaks and dips, are left out.", "A reflectance is a flat surface's at normal incidence, and the colour is that of its mirror reflection in daylight. They and ε are means over polarisations. The film is free-standing and has that mean ε, and the sunlight is AM1.5G. The sphere is far smaller than the wavelength, and a value for a range is a mean over photon energy.", "These are the figures of the magnetic order that is given, and can change much with that order. The plasma energy and colour can be far off if the moments are false.", "The lowest plasmon is taken as the first energy at which ε₁ rises through zero with an ε₂ under 2, or under 5 if that zero is sharp. The strongest peak of energy loss can lie far higher. Over 8 eV ε₁ often grazes zero, so the plasmon can be many eV wide, and another zero could have counted. Its energy hasn't been tested against measurement.", "The remaining notes are on the crystal's structure and ground state.", "r²SCAN can give a metal moments that are too large, or that the real one lacks, and can choose the wrong order.", "r²SCAN puts the magnetic metals Cr, Fe and Co too low in energy beside many of their compounds, so this crystal's energy above the hull may be too high."], "values": {"unscreened_plasma_energy_of_free_electrons_eV": 1.85, "polarisation_of_plasmon_and_onset": "none, as they are those of the mean ε", "lowest_plasmon_eV": 10.16, "interband_onset_eV": null, "reflectance_percent": {"450 nm": 51, "550 nm": 51, "633 nm": 53, "650 nm": 54}, "permittivity_at_633_nm": {"ε1": 1.1, "ε2": 20}, "interband_ε2": {"0.5 eV": 71, "0.75 eV": 36, "1 eV": 20, "1.25 eV": 25, "1.5 eV": 24, "2 eV": 20, "3 eV": 12, "5 eV": 5.7}, "colour_CIELAB": {"L*": 77, "a*": 2, "b*": 1, "C*": 2}, "sunlight_absorbed_by_an_opaque_piece_percent": 47, "daylight_through_a_10_nm_film_percent": 25, "width_of_hyperbolic_range_eV": 0.0, "absorption_of_a_small_sphere_in_water_um2_per_um3": {"400 to 700 nm": 16, "700 to 1350 nm": 4.9}, "mean_interband_ε2_from_800_to_2500_nm": 31}, "structure": {"cell": {"a": 4.33, "c": 8.751}, "sites": [["Co", "4a", 0, 0, 0], ["Mn", "4b", 0, 0, 0.5], ["N", "8d", 0.2638, 0.25, 0.125]], "relaxed_in": "r²SCAN", "starting_structure": "a calculated one from the Alexandria database"}, "ground_state": {"method": "r²SCAN", "program": "dft", "energy_above_hull_meV_per_atom": 52, "magnetic_order": "ferrimagnetic"}, "notes_on_the_results": {"notes": ["The free electrons' plasma energy is 1.85 eV (1.8 across c and 1.9 along c). The mean ε₁ first rises through zero at 0.16 eV, but with an ε₂ of 104 that is too damped to count as a plasmon. The lowest zero that is sharp, or has little loss, is the plasmon at 10.16 eV.", "Up to 8 eV, the mean ε₂ of the transitions between bands has a local peak of 26 at 1.4 eV. It is already over 1 at 0.3 eV, the lowest energy that is looked at, so no onset is given. A clear window, in which it stays under 1 just above the plasmon, is looked for only where the plasmon lies under 5 eV.", "The absorption of a small sphere of it in water has no strong, clear peak between 0.5 and 5 eV, but rises to 72 μm² per μm³ by 5 eV. The sphere's plasmon needs ε₁ near −3.5 and a small ε₂.", "From 4.64 eV to 5.81 eV, ε₁ is negative for one polarisation and positive for another, and that is the widest of several such stretches. But to count as hyperbolic it has to be larger in size than ε₂ in both, and no such range is 0.05 eV wide. Within that stretch it comes nearest at 5.12 eV, where ε is −1.1 + 5.7i across c and 1.1 + 5.4i along c."]}, "run_times": {"this_property": ["r²SCAN single point with independent-particle optics (8 atoms, 1,024 k-points, 94 bands, k·p interpolation between the k-points, spin-polarised): 2.1 min on 4 vCPUs (AMD EPYC)."]}}